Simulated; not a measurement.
{"formula": "Pt6Zn5Si", "space_group": "Immm", "property": "orbital make-up of the electronic states", "method": {"name": "r²SCAN, with Löwdin's projections of the states", "program": "our DFT code", "known_error": "In our tests on 61 crystals, our DFT code and VASP agreed within 0.05 eV on a centre and 1 point on a share nine times in ten, but another choice of orbitals often changes a share by 10 to 60% of itself, and typically moves a centre by 0.1 eV, or by 0.3 for an early metal's d and 0.7 for a metal's p."}, "notes": ["Our DFT code projects the states on free atoms' orbitals, made orthogonal by Löwdin's method, and our own script averages over energy, so counts and shares are approximate.", "A shell's centre is the mean energy of the middle 80% of its filled states, over all its element's atoms, and its marks are the means around their 10% and 90% points. Its count includes its share of the bonds, so a formally empty shell has one too.", "In our tests against measurement (in arXiv:1505.05245 and arXiv:2007.11150), r²SCAN put the d states of Zn and Cd 1.6 to 3.2 eV too high.", "Energies are from the Fermi level, and states are counted down to −12 eV, or −17 for Zn 3d and Si 3p. A shell may have gaps between its marks, so its centre is a mean and needn't be a level. Weight in a distant band can pull a mark far out, and the centre too.", "Densities of states are of both spins, and are converged to about 5%, except beside narrow peaks and in dips. Those at the Fermi level are averaged over about 0.1 eV, so beside a steep edge they take in its tail.", "These states are calculated without spin–orbit coupling, which would split Pt 5d."], "caution": "Some of these results are doubtful; see the notes after them.", "structure": {"cell": {"a": 4.034, "b": 7.018, "c": 11.955}, "sites": [["Pt", "4g", 0, 0.2818, 0], ["Pt", "8l", 0, 0.2325, 0.3369], ["Zn", "2b", 0, 0.5, 0.5], ["Zn", "4i", 0, 0, 0.1549], ["Zn", "4j", 0.5, 0, 0.3141], ["Si", "2c", 0.5, 0.5, 0]], "relaxed_in": "r²SCAN", "starting_structure": "a calculated one from the Alexandria database"}, "values": {"filled_shells": {"Pt 5d": {"electrons_per_atom": 9.2, "centre_eV": -3.99, "lower_mark_eV": -6.8, "upper_mark_eV": -2.1}, "Zn 3d": {"electrons_per_atom": 10.0, "centre_eV": -7.79, "lower_mark_eV": -8.3, "upper_mark_eV": -6.7}, "Si 3p": {"electrons_per_atom": 3.0, "centre_eV": -5.71, "lower_mark_eV": -8.8, "upper_mark_eV": -1.3}}, "states_at_the_fermi_level_per_eV_per_atom": 0.2, "mean_states_per_eV_per_atom_in_ranges_from_the_fermi_level": {"−1.5 to 0 eV": 0.23, "−0.3 to 0 eV": 0.18, "0 to 0.3 eV": 0.21, "0 to 1.5 eV": 0.31}, "shares_at_the_fermi_level_percent": {"Pt 5d": 36, "Si 3p": 12, "Zn 3d": 1, "the rest": 50}, "states_at_the_fermi_level_per_eV_per_atom_of_its_element": {"Pt 5d": 0.14, "Zn 3d": 0.007, "Si 3p": 0.28}}, "ground_state": {"method": "r²SCAN", "program": "our DFT code", "energy_above_hull_meV_per_atom": 24, "magnetic_order": "none"}, "notes_on_the_results": {"notes": ["Within 1.5 eV of the Fermi level the density of states, per eV and atom and averaged over about 0.1 eV, is highest (0.45) at +0.70 eV. Within 1.5 eV of the Fermi level it is lowest (0.17) at −0.30 eV.", "The rest of the states lies in shells that aren't named, such as most elements' outer s, or in no orbital, as between the atoms. At the Fermi level it is so large that the named shells are a poor description. Most metals' empty p shells aren't projected on, so their neighbours' counts and shares take in part of that weight."]}, "run_times": {"this_property": ["Our DFT code, r²SCAN single point with density of states (12 atoms, 9×9×9 k-mesh, 17×17×17 k-mesh for the density of states): 64 s on 16 vCPUs (AMD EPYC)."]}}